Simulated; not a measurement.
{"formula": "Sc2WMn3", "space_group": "C2/m", "property": "surface energy and work function", "of": {"face": "(1 1 0)", "terminations": ["Sc, with WMn2 at 1.58 Å beneath it as cut", "Mn, with Sc at 0.50 Å beneath it as cut"]}, "method": {"name": "r²SCAN on a slab", "program": "dft", "known_error": "In our r²SCAN tests on four faces of Fe and Ni, work functions were 0.25 to 1.0 eV too low, and Fe's mean surface energy matched measurement; other magnets' are untested."}, "notes": ["The slab was started in the crystal's magnetic order, and no other was tried at the face.", "The surface stress is rough: in our test on one face of a metal, it went from 0.8 to 1.9 N/m with the mesh and the thickness.", "The moments are sizes, for each element's outermost atoms, however deep those lie. Each is within a sphere whose radius is about 0.4 of its atom's shortest bond, so a change in that bond at the face changes the value by that alone.", "The slab's two sides differ, so its energy and stress are their means, and any pair of numbers is in the order of the terminations.", "The slab is bare and stoichiometric. A learned potential (PET-OMat) chose its cut and starting positions, from which r²SCAN relaxed it, with its middle held. A reconstruction may have been missed, and no other thickness was tried.", "The values leave out spin–orbit coupling.", "The remaining notes are on the crystal's structure and ground state.", "r²SCAN can give a metal moments that are too large, or that the real one lacks, and can choose the wrong order.", "r²SCAN's large moments on Mn made several metals' volumes over 5% too large in our tests."], "caution": "The crystal's structure or ground state is in some doubt; see the notes after the results.", "structure": {"cell": {"a": 9.075, "b": 5.211, "c": 5.137, "beta": 124.13}, "sites": [["Sc", "4i", 0.3746, 0, 0.6264], ["W", "2a", 0, 0, 0], ["Mn", "2c", 0, 0, 0.5], ["Mn", "4e", 0.25, 0.25, 0]], "relaxed_in": "r²SCAN", "starting_structure": "a calculated one from the Alexandria database", "slab": {"atoms": 36, "thickness_A": 12.8, "surface_cell": {"a": 5.14, "b": 9.14, "gamma": 90.3}}}, "values": {"mean_surface_energy_J_per_m2": 1.96, "work_function_eV": [2.71, 3.41], "mean_tensile_surface_stress_averaged_over_directions_N_per_m": 1.2, "outer_atoms_move_out_from_slab_middle_A": [{"Sc": -0.14}, {"Mn": 0.03}], "moment_within_spheres_of_topmost_atoms_μB": [{"Mn": 3.27, "W": 0.46}, {"Mn": 4.03, "W": 0.37}], "their_moment_within_spheres_in_the_crystal_μB": [{"Mn": 3.08, "W": 0.44}, {"Mn": 3.17, "W": 0.44}]}, "ground_state": {"method": "r²SCAN", "program": "dft", "energy_above_hull_meV_per_atom": 110, "magnetic_order": "antiferromagnetic"}, "notes_on_the_results": {"notes": ["The cut breaks 29.8 Sc–Mn (3.03 to 3.15 Å), 12.8 Sc–Sc (3.18 to 3.21 Å), 8.5 Mn–Mn (2.61 to 2.67 Å), 8.5 Sc–W (3.03 to 3.08 Å) and 4.3 W–Mn (2.60 Å) bonds per nm², for the two new faces together.", "Another cut of this face gives 1.92 J/m², as the mean of its two sides.", "The remaining notes are on the crystal's structure and ground state.", "A non-collinear magnetic order, of which none was calculated, is likely to be lower.", "In its magnetic order, a distortion shifts atoms by up to 0.06 Å, which is averaged out in the structure that is given."]}, "run_times": {"this_property": ["The learned potential PET-OMat, first guess at the structure, which DFT may not use (12 atoms): 11 s on 4 vCPUs (AMD EPYC).", "The learned potential PET-OMat, screening and relaxations of candidate slabs, 3 runs (at most 96 atoms): from 70 s (1 face) to 4.7 min (12 faces) on 16 vCPUs, summing to 7.0 min.", "r²SCAN relaxation in a fixed cell, 6 runs (spin-polarised, cell with vacuum): from 3.0 min (36 atoms, 28 k-points, 7 steps) to 13 min (72 atoms, 16 k-points, 7 steps) on 16 vCPUs (Intel Xeon), summing to 49 min.", "r²SCAN single point, 11 runs (spin-polarised): from 31 s (12 atoms, 1,056 k-points) to 18 min (72 atoms, 36 k-points, cell with vacuum) on 16 vCPUs, summing to 63 min.", "Together these used 32 vCPU-hours.", "These runs were for 6 cuts of its faces together."]}}